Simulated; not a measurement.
{"material": "amorphous Ta₂O₅ on InSb", "family": "amorphous insulators on silicon, germanium and other cubic channels", "design": {"channel": "InSb", "host": "Ta", "guest": null, "share": 0.1, "nitrogen": 0}, "what": "one periodic stack of amorphous Ta₂O₅ and InSb(001), with two interfaces", "formula": "In48Ta48O132Sb40", "method": "A stack is periodic, with two abrupt interfaces on InSb(001), and has no native oxide, interlayer, hydrogen or fixed charge. Both of the channel's faces end in In. The insulator has just enough extra anions to take the electrons of the faces' cut bonds. The insulator was melted and quenched between the faces by the learned potential PET-MAD, with every mass set to 25 u, under restraints that keep the channel whole, its back bonds free of anions, the anions apart and the film unpolarised. Then r²SCAN relaxed it for up to about eight steps at one k-point, with the channel's inner planes held, and lined up the two sides by the potentials at their atoms. The insulator's edges are medians over 6 cells of the glass alone, which PET-MAD quenched and r²SCAN relaxed. They are from PBE0 with 1/ε∞ of exact exchange, in one snapshot of PET-MAD's zero-point and 300 K vibrations. The channel's edges are HSE06's at r²SCAN's lattice, with the valence edge raised as spin–orbit coupling raises r²SCAN's. The code is our DFT code, but for the channel's lattice and spin–orbit shift and the glass's ε∞, which are VASP's.", "check_against_measurements": {"summary": "This method failed its check, against internal photoemission from one group on 12 channels and photoemission from seven groups on silicon. Between channels, a change in the insulator's conduction edge over the channel's valence edge was 0.68 eV off (root mean square), where 0.5 was allowed and predicting no change gives 0.70. A change of insulator was 0.69 eV off for electrons, against 0.64, and 0.87 for holes, against 0.92. Without silica, both were about twice as far off as predicting no change. Against internal photoemission, the conduction edges of insulators other than silica lay 0.5 eV too low on silicon, on average, and 0.5 eV too high on germanium. Barriers for holes were 0.7 eV too high on average, and Al₂O₃'s and HfO₂'s on silicon 0.9 to 2.3 eV too high. Nine of the alloy channels weren't compared, SiGe among them. The channel's gap, which the barrier for electrons subtracts, is unchecked, as are the density, the permittivity and the bonds.", "properties": {}}, "caveats": ["The potential feels no long-range field, and it sets where the ions near the interface end up, and so the interface's dipole. Melting eight pairs again in r²SCAN moved their mean barriers by up to 0.7 eV, and the standard errors leave that out.", "A stack has a gap if r²SCAN gives it over 0.3 eV at its one k-point. The others are averaged in, and the mean is unsound if they are the majority.", "By our own rule, a cell is partly crystallised if its cations' strongest Bragg peak is over half a perfect crystal's. Glassy ones have 0.15 to 0.4 of it, and some lie between.", "The hybrid's gaps of these glasses can miss those of real films by about 2 eV either way. Silica's is 9.9 eV against a measured 8.9 (Afanas'ev and Stesmans, 2000)."], "caution": "Some of these results are doubtful; see the notes after them.", "this_stack": {"electron_barrier_ev": 2.511, "hole_barrier_ev": 3.152, "r2scan_gap_at_one_k_point_ev": 1.025}, "mean_of_all_stacks": {"electron_barrier_ev": 2.352, "hole_barrier_ev": 3.311, "percent_with_a_gap": 100.0}, "partly_crystallised": false, "strongest_bragg_peak_of_the_cations": 0.163, "mean_atom_of_the_channel_faces": {"bonds_to_insulator_anions": 2.438, "bonds_to_insulator_cations": 0.0, "bonds_along_the_face": 0.0, "share_with_under_four_bonds": 0.0}, "largest_force_left_ev_angstrom": 0.511, "quench_ps": 13.8, "structure_from_learned_potential": {"lattice_angstrom": [[13.113, 0.0, 0.0], [0.0, 13.113, 0.0], [0.0, 0.0, 33.775]], "sites_fractional": [["In", 0.0186, 0.9993, 0.4785], ["In", 0.2499, 0.2813, 0.4873], ["In", 0.9569, 0.5061, 0.4897], ["In", 0.3018, 0.7743, 0.5031], ["In", 0.4803, 0.0124, 0.4825], ["In", 0.6708, 0.242, 0.5], ["In", 0.5395, 0.5529, 0.4745], ["In", 0.7423, 0.76, 0.479], ["Sb", 0.1033, 0.3848, 0.4414], ["Sb", 0.3614, 0.1433, 0.4349], ["Sb", 0.1445, 0.8569, 0.4397], ["Sb", 0.3674, 0.6367, 0.4374], ["Sb", 0.631, 0.3787, 0.4375], ["Sb", 0.8671, 0.1329, 0.4459], ["Sb", 0.6176, 0.8913, 0.4363], ["Sb", 0.8736, 0.6374, 0.4322], ["In", 0.9935, 0.2434, 0.3915], ["In", 0.2474, 0.9983, 0.3897], ["In", 0.0104, 0.7575, 0.3875], ["In", 0.2458, 0.4992, 0.3909], ["In", 0.5013, 0.2537, 0.3885], ["In", 0.7609, 0.01, 0.3902], ["In", 0.4982, 0.752, 0.3886], ["In", 0.7554, 0.5014, 0.387], ["Sb", 0.125, 0.125, 0.3397], ["Sb", 0.375, 0.375, 0.3397], ["Sb", 0.125, 0.625, 0.3397], ["Sb", 0.375, 0.875, 0.3397], ["Sb", 0.625, 0.125, 0.3397], ["Sb", 0.875, 0.375, 0.3397], ["Sb", 0.625, 0.625, 0.3397], ["Sb", 0.875, 0.875, 0.3397], ["In", 0.0, 0.0, 0.2912], ["In", 0.25, 0.25, 0.2912], ["In", 0.0, 0.5, 0.2912], ["In", 0.25, 0.75, 0.2912], ["In", 0.5, 0.0, 0.2912], ["In", 0.75, 0.25, 0.2912], ["In", 0.5, 0.5, 0.2912], ["In", 0.75, 0.75, 0.2912], ["Sb", 0.125, 0.375, 0.2427], ["Sb", 0.375, 0.125, 0.2427], ["Sb", 0.125, 0.875, 0.2427], ["Sb", 0.375, 0.625, 0.2427], ["Sb", 0.625, 0.375, 0.2427], ["Sb", 0.875, 0.125, 0.2427], ["Sb", 0.625, 0.875, 0.2427], ["Sb", 0.875, 0.625, 0.2427], ["In", 0.0, 0.25, 0.1941], ["In", 0.25, 0.0, 0.1941], ["In", 0.0, 0.75, 0.1941], ["In", 0.25, 0.5, 0.1941], ["In", 0.5, 0.25, 0.1941], ["In", 0.75, 0.0, 0.1941], ["In", 0.5, 0.75, 0.1941], ["In", 0.75, 0.5, 0.1941], ["Sb", 0.125, 0.125, 0.1456], ["Sb", 0.375, 0.375, 0.1456], ["Sb", 0.125, 0.625, 0.1456], ["Sb", 0.375, 0.875, 0.1456], ["Sb", 0.625, 0.125, 0.1456], ["Sb", 0.875, 0.375, 0.1456], ["Sb", 0.625, 0.625, 0.1456], ["Sb", 0.875, 0.875, 0.1456], ["In", 0.0013, 0.999, 0.0954], ["In", 0.2346, 0.2642, 0.0972], ["In", 0.993, 0.5084, 0.0947], ["In", 0.2421, 0.753, 0.094], ["In", 0.5082, 0.9896, 0.1004], ["In", 0.7507, 0.2504, 0.0972], ["In", 0.4992, 0.4986, 0.0956], ["In", 0.7507, 0.7476, 0.098], ["Sb", 0.1127, 0.3805, 0.0422], ["Sb", 0.3834, 0.1311, 0.0628], ["Sb", 0.1338, 0.8935, 0.0453], ["Sb", 0.3673, 0.6152, 0.0451], ["Sb", 0.6218, 0.3651, 0.0489], ["Sb", 0.8688, 0.1295, 0.0433], ["Sb", 0.624, 0.8689, 0.049], ["Sb", 0.8723, 0.6371, 0.0474], ["In", 0.9535, 0.2889, 0.9933], ["In", 0.3058, 0.0282, 0.9996], ["In", 0.9898, 0.7836, 0.9988], ["In", 0.2485, 0.487, 0.9908], ["In", 0.5174, 0.2046, 0.0046], ["In", 0.7265, 0.0091, 0.9985], ["In", 0.5154, 0.7247, 0.0012], ["In", 0.7401, 0.5047, 0.0057], ["Ta", 0.3035, 0.6238, 0.5982], ["Ta", 0.236, 0.1999, 0.7557], ["O", 0.9046, 0.6024, 0.8283], ["O", 0.667, 0.4641, 0.9481], ["O", 0.2087, 0.2247, 0.8132], ["O", 0.6953, 0.0549, 0.6376], ["O", 0.3655, 0.0929, 0.8308], ["Ta", 0.4996, 0.1684, 0.5672], ["O", 0.3599, 0.7083, 0.7083], ["Ta", 0.8747, 0.8738, 0.7361], ["Ta", 0.8611, 0.1405, 0.808], ["O", 0.4901, 0.8882, 0.8954], ["O", 0.203, 0.9573, 0.964], ["O", 0.0111, 0.9429, 0.7544], ["O", 0.8957, 0.5606, 0.7113], ["O", 0.3631, 0.3836, 0.5063], ["O", 0.9433, 0.7654, 0.7166], ["Ta", 0.7859, 0.5252, 0.8407], ["Ta", 0.3628, 0.265, 0.9287], ["O", 0.2221, 0.5894, 0.9464], ["O", 0.0514, 0.6533, 0.7674], ["O", 0.5976, 0.0916, 0.9715], ["O", 0.9403, 0.024, 0.8282], ["Ta", 0.1783, 0.0136, 0.6431], ["O", 0.5587, 0.4917, 0.6896], ["O", 0.1968, 0.8798, 0.5478], ["Ta", 0.1934, 0.8801, 0.9194], ["O", 0.8232, 0.7318, 0.5313], ["O", 0.7378, 0.4338, 0.8024], ["O", 0.5236, 0.5062, 0.908], ["O", 0.6214, 0.8048, 0.7965], ["O", 0.064, 0.4685, 0.9314], ["O", 0.8631, 0.6028, 0.5972], ["Ta", 0.683, 0.7767, 0.6657], ["Ta", 0.1771, 0.3812, 0.8211], ["Ta", 0.9243, 0.4623, 0.9248], ["O", 0.814, 0.508, 0.5217], ["Ta", 0.2528, 0.7853, 0.6866], ["Ta", 0.4464, 0.4058, 0.5489], ["O", 0.8216, 0.8658, 0.7891], ["O", 0.6201, 0.2087, 0.5959], ["O", 0.59, 0.8318, 0.5691], ["O", 0.8915, 0.1438, 0.7552], ["Ta", 0.7467, 0.1439, 0.9088], ["O", 0.7477, 0.8333, 0.6234], ["O", 0.9612, 0.2454, 0.8215], ["O", 0.4438, 0.6717, 0.5913], ["Ta", 0.6948, 0.9173, 0.8174], ["Ta", 0.5941, 0.369, 0.917], ["O", 0.1103, 0.5072, 0.8171], ["O", 0.249, 0.3444, 0.6237], ["O", 0.3509, 0.9325, 0.5072], ["O", 0.7728, 0.203, 0.5415], ["Ta", 0.2311, 0.0972, 0.8553], ["O", 0.2759, 0.0651, 0.7484], ["O", 0.5065, 0.2974, 0.9534], ["O", 0.4459, 0.3466, 0.8883], ["O", 0.0591, 0.2463, 0.6063], ["O", 0.5008, 0.7049, 0.9385], ["O", 0.2636, 0.9956, 0.8898], ["O", 0.413, 0.4995, 0.7395], ["O", 0.3664, 0.2728, 0.7514], ["O", 0.07, 0.3678, 0.6699], ["O", 0.9551, 0.444, 0.6132], ["Ta", 0.5211, 0.9877, 0.9358], ["Ta", 0.6257, 0.6156, 0.9254], ["O", 0.103, 0.0227, 0.6902], ["Ta", 0.6144, 0.5342, 0.6379], ["O", 0.031, 0.7895, 0.8217], ["Ta", 0.6411, 0.3234, 0.8069], ["O", 0.7158, 0.8987, 0.8699], ["O", 0.5601, 0.6722, 0.6665], ["O", 0.5019, 0.5286, 0.8227], ["O", 0.9887, 0.6075, 0.6523], ["O", 0.4644, 0.321, 0.6723], ["O", 0.924, 0.6005, 0.923], ["O", 0.0309, 0.5332, 0.5416], ["Ta", 0.982, 0.0908, 0.7156], ["O", 0.58, 0.8739, 0.6551], ["O", 0.6475, 0.911, 0.9475], ["O", 0.2429, 0.1407, 0.6431], ["O", 0.1004, 0.7798, 0.9394], ["Ta", 0.2557, 0.0238, 0.5352], ["Ta", 0.4693, 0.6098, 0.7071], ["Ta", 0.9822, 0.8994, 0.8503], ["O", 0.8517, 0.2209, 0.6181], ["O", 0.0941, 0.6488, 0.8751], ["O", 0.8772, 0.4253, 0.8729], ["O", 0.6969, 0.623, 0.8158], ["O", 0.2716, 0.9186, 0.6589], ["O", 0.746, 0.2356, 0.8028], ["O", 0.3674, 0.6099, 0.8811], ["Ta", 0.155, 0.9785, 0.7599], ["O", 0.7026, 0.2668, 0.9309], ["O", 0.4307, 0.9465, 0.9731], ["O", 0.5619, 0.1207, 0.517], ["O", 0.5484, 0.3064, 0.5353], ["O", 0.7487, 0.0459, 0.804], ["O", 0.0894, 0.1361, 0.8769], ["Ta", 0.0892, 0.6235, 0.9342], ["O", 0.2758, 0.2084, 0.8906], ["O", 0.5211, 0.4474, 0.6112], ["O", 0.7309, 0.461, 0.631], ["O", 0.3778, 0.5478, 0.6532], ["O", 0.56, 0.9882, 0.8193], ["Ta", 0.1686, 0.3924, 0.7064], ["O", 0.6453, 0.654, 0.5103], ["O", 0.3657, 0.1146, 0.5434], ["Ta", 0.0217, 0.6336, 0.7122], ["O", 0.1003, 0.3441, 0.8662], ["O", 0.7445, 0.6314, 0.6633], ["O", 0.6371, 0.3611, 0.863], ["O", 0.8667, 0.4222, 0.9753], ["O", 0.2079, 0.2526, 0.5449], ["O", 0.7468, 0.8297, 0.7115], ["O", 0.7309, 0.0098, 0.5688], ["O", 0.3631, 0.164, 0.9688], ["O", 0.2961, 0.3697, 0.9525], ["Ta", 0.5405, 0.7069, 0.553], ["O", 0.9873, 0.923, 0.5336], ["O", 0.5687, 0.3452, 0.7581], ["O", 0.4392, 0.7498, 0.83], ["O", 0.1682, 0.3616, 0.7641], ["O", 0.7241, 0.555, 0.8882], ["O", 0.1233, 0.5271, 0.7152], ["O", 0.3447, 0.4776, 0.5836], ["O", 0.6476, 0.6191, 0.5873], ["O", 0.0708, 0.9269, 0.6183], ["O", 0.8587, 0.8518, 0.97], ["Ta", 0.437, 0.7521, 0.886], ["Ta", 0.1952, 0.2295, 0.5984], ["Ta", 0.9496, 0.3106, 0.6421], ["Ta", 0.4517, 0.3669, 0.725], ["O", 0.7975, 0.0364, 0.9394], ["O", 0.9711, 0.1946, 0.6806], ["O", 0.2738, 0.7319, 0.634], ["O", 0.519, 0.0375, 0.5919], ["O", 0.2658, 0.6763, 0.55], ["O", 0.8823, 0.9902, 0.7016], ["Ta", 0.7764, 0.8569, 0.9247], ["O", 0.3052, 0.4031, 0.6912], ["O", 0.0839, 0.9276, 0.8854], ["O", 0.6369, 0.6258, 0.9832], ["O", 0.1849, 0.0614, 0.5837], ["O", 0.5335, 0.655, 0.7539], ["O", 0.6422, 0.0958, 0.8793], ["O", 0.1886, 0.2412, 0.7074], ["O", 0.9617, 0.2828, 0.9293], ["Ta", 0.637, 0.9493, 0.6082], ["O", 0.5396, 0.2182, 0.8224], ["Ta", 0.7476, 0.1448, 0.5918], ["O", 0.4583, 0.7461, 0.5115], ["Ta", 0.3789, 0.4061, 0.6371], ["Ta", 0.5032, 0.0968, 0.8461], ["O", 0.0354, 0.7222, 0.5794], ["O", 0.1292, 0.7233, 0.6894], ["O", 0.8533, 0.1707, 0.8736], ["O", 0.8642, 0.3892, 0.6755], ["O", 0.5716, 0.6819, 0.873], ["Ta", 0.7743, 0.6143, 0.5541], ["O", 0.1731, 0.9948, 0.8146], ["O", 0.0435, 0.636, 0.9866], ["O", 0.1647, 0.5612, 0.6085], ["Ta", 0.5637, 0.6781, 0.8099], ["Ta", 0.0401, 0.6377, 0.8232], ["Ta", 0.421, 0.4898, 0.8639], ["O", 0.4648, 0.0969, 0.9028], ["O", 0.727, 0.7274, 0.9239], ["O", 0.2193, 0.8666, 0.7353], ["Ta", 0.8569, 0.5296, 0.6565], ["O", 0.416, 0.2841, 0.5889], ["O", 0.1662, 0.0687, 0.498], ["O", 0.5061, 0.5305, 0.5342], ["O", 0.8919, 0.8495, 0.8871], ["O", 0.3036, 0.4253, 0.8377], ["Ta", 0.0006, 0.2431, 0.8761], ["Ta", 0.0293, 0.5733, 0.594], ["O", 0.0932, 0.1217, 0.7557], ["O", 0.3041, 0.7952, 0.907], ["Ta", 0.0665, 0.8579, 0.5701]]}, "structure_after_r2scan": {"lattice_angstrom": [[13.113, 0.0, 0.0], [0.0, 13.113, 0.0], [0.0, 0.0, 33.775]], "sites_fractional": [["In", 0.0219, 0.0025, 0.479], ["In", 0.2496, 0.2716, 0.4882], ["In", 0.9636, 0.497, 0.4896], ["In", 0.3126, 0.77, 0.5024], ["In", 0.4864, 0.0083, 0.4827], ["In", 0.6614, 0.2382, 0.5015], ["In", 0.5432, 0.5488, 0.4751], ["In", 0.7493, 0.7508, 0.4777], ["Sb", 0.106, 0.3784, 0.4415], ["Sb", 0.3669, 0.1412, 0.4359], ["Sb", 0.1452, 0.8578, 0.4401], ["Sb", 0.3721, 0.6344, 0.4376], ["Sb", 0.6315, 0.3759, 0.4379], ["Sb", 0.8669, 0.1339, 0.4475], ["Sb", 0.6238, 0.8883, 0.4376], ["Sb", 0.8827, 0.6326, 0.4321], ["In", 0.9921, 0.2418, 0.3912], ["In", 0.2479, 0.9993, 0.39], ["In", 0.012, 0.7609, 0.3868], ["In", 0.2455, 0.4978, 0.3912], ["In", 0.5013, 0.2542, 0.3881], ["In", 0.7624, 0.0107, 0.3905], ["In", 0.5002, 0.7535, 0.3887], ["In", 0.7566, 0.5018, 0.3875], ["Sb", 0.125, 0.125, 0.3397], ["Sb", 0.375, 0.375, 0.3397], ["Sb", 0.125, 0.625, 0.3397], ["Sb", 0.375, 0.875, 0.3397], ["Sb", 0.625, 0.125, 0.3397], ["Sb", 0.875, 0.375, 0.3397], ["Sb", 0.625, 0.625, 0.3397], ["Sb", 0.875, 0.875, 0.3397], ["In", 0.0, 0.0, 0.2912], ["In", 0.25, 0.25, 0.2912], ["In", 0.0, 0.5, 0.2912], ["In", 0.25, 0.75, 0.2912], ["In", 0.5, 0.0, 0.2912], ["In", 0.75, 0.25, 0.2912], ["In", 0.5, 0.5, 0.2912], ["In", 0.75, 0.75, 0.2912], ["Sb", 0.125, 0.375, 0.2427], ["Sb", 0.375, 0.125, 0.2427], ["Sb", 0.125, 0.875, 0.2427], ["Sb", 0.375, 0.625, 0.2427], ["Sb", 0.625, 0.375, 0.2427], ["Sb", 0.875, 0.125, 0.2427], ["Sb", 0.625, 0.875, 0.2427], ["Sb", 0.875, 0.625, 0.2427], ["In", 0.0, 0.25, 0.1941], ["In", 0.25, 0.0, 0.1941], ["In", 0.0, 0.75, 0.1941], ["In", 0.25, 0.5, 0.1941], ["In", 0.5, 0.25, 0.1941], ["In", 0.75, 0.0, 0.1941], ["In", 0.5, 0.75, 0.1941], ["In", 0.75, 0.5, 0.1941], ["Sb", 0.125, 0.125, 0.1456], ["Sb", 0.375, 0.375, 0.1456], ["Sb", 0.125, 0.625, 0.1456], ["Sb", 0.375, 0.875, 0.1456], ["Sb", 0.625, 0.125, 0.1456], ["Sb", 0.875, 0.375, 0.1456], ["Sb", 0.625, 0.625, 0.1456], ["Sb", 0.875, 0.875, 0.1456], ["In", 0.0037, 0.9982, 0.0946], ["In", 0.2385, 0.2603, 0.0965], ["In", 0.9975, 0.5046, 0.095], ["In", 0.2426, 0.7536, 0.0931], ["In", 0.5078, 0.9893, 0.0996], ["In", 0.752, 0.2494, 0.0965], ["In", 0.4967, 0.5007, 0.0951], ["In", 0.7488, 0.7496, 0.098], ["Sb", 0.1173, 0.3786, 0.0411], ["Sb", 0.38, 0.1249, 0.0592], ["Sb", 0.1344, 0.8925, 0.0429], ["Sb", 0.3681, 0.6165, 0.0425], ["Sb", 0.6195, 0.364, 0.0484], ["Sb", 0.8724, 0.1308, 0.0418], ["Sb", 0.6251, 0.87, 0.0469], ["Sb", 0.8682, 0.6296, 0.0488], ["In", 0.9608, 0.2881, 0.992], ["In", 0.304, 0.0283, 0.9931], ["In", 0.9814, 0.7748, 0.004], ["In", 0.2476, 0.4876, 0.9885], ["In", 0.5176, 0.2045, 0.003], ["In", 0.7311, 0.0108, 0.9972], ["In", 0.5216, 0.722, 0.9988], ["In", 0.7405, 0.4989, 0.0042], ["Ta", 0.3143, 0.6207, 0.5982], ["Ta", 0.2631, 0.2013, 0.7507], ["O", 0.9175, 0.5956, 0.823], ["O", 0.6756, 0.4655, 0.9458], ["O", 0.2222, 0.2249, 0.808], ["O", 0.697, 0.0586, 0.6406], ["O", 0.3795, 0.0972, 0.8284], ["Ta", 0.4978, 0.1612, 0.5711], ["O", 0.3733, 0.7063, 0.7076], ["Ta", 0.8951, 0.864, 0.7402], ["Ta", 0.8783, 0.1392, 0.8063], ["O", 0.5047, 0.8916, 0.8928], ["O", 0.1999, 0.9572, 0.9577], ["O", 0.0317, 0.9416, 0.7545], ["O", 0.9221, 0.5483, 0.7102], ["O", 0.36, 0.3825, 0.5054], ["O", 0.9611, 0.7546, 0.721], ["Ta", 0.8035, 0.5188, 0.8398], ["Ta", 0.3712, 0.2702, 0.9263], ["O", 0.2318, 0.5895, 0.9436], ["O", 0.088, 0.6398, 0.7627], ["O", 0.601, 0.092, 0.971], ["O", 0.9551, 0.0253, 0.8267], ["Ta", 0.1898, 0.0067, 0.6395], ["O", 0.5696, 0.4892, 0.6893], ["O", 0.2043, 0.8703, 0.5439], ["Ta", 0.1998, 0.8828, 0.9116], ["O", 0.8305, 0.7239, 0.5305], ["O", 0.7636, 0.4244, 0.8012], ["O", 0.5375, 0.5099, 0.9036], ["O", 0.6501, 0.8031, 0.7965], ["O", 0.0748, 0.4657, 0.9339], ["O", 0.8738, 0.5932, 0.5956], ["Ta", 0.7005, 0.7731, 0.6695], ["Ta", 0.1915, 0.3774, 0.815], ["Ta", 0.9367, 0.4604, 0.9248], ["O", 0.8196, 0.4998, 0.5201], ["Ta", 0.2687, 0.7859, 0.6851], ["Ta", 0.4407, 0.4024, 0.5484], ["O", 0.8553, 0.8598, 0.7963], ["O", 0.6183, 0.2065, 0.5981], ["O", 0.6, 0.8302, 0.5727], ["O", 0.9144, 0.1487, 0.7539], ["Ta", 0.7611, 0.1484, 0.9065], ["O", 0.7599, 0.8335, 0.6272], ["O", 0.9741, 0.2482, 0.8192], ["O", 0.4561, 0.665, 0.5908], ["Ta", 0.7077, 0.9235, 0.8165], ["Ta", 0.6019, 0.3709, 0.9147], ["O", 0.108, 0.4897, 0.8095], ["O", 0.2444, 0.3593, 0.6363], ["O", 0.3558, 0.9313, 0.5052], ["O", 0.7659, 0.2016, 0.5425], ["Ta", 0.2424, 0.1032, 0.852], ["O", 0.2998, 0.0648, 0.7453], ["O", 0.5149, 0.2984, 0.9512], ["O", 0.4558, 0.352, 0.8861], ["O", 0.079, 0.2487, 0.6109], ["O", 0.5114, 0.7064, 0.9356], ["O", 0.2735, 0.0033, 0.8871], ["O", 0.4382, 0.5017, 0.742], ["O", 0.3947, 0.2692, 0.7507], ["O", 0.062, 0.3429, 0.6821], ["O", 0.9745, 0.4411, 0.6178], ["Ta", 0.5292, 0.9884, 0.9348], ["Ta", 0.6404, 0.6176, 0.9224], ["O", 0.1171, 0.021, 0.6866], ["Ta", 0.6243, 0.5329, 0.6369], ["O", 0.0392, 0.7763, 0.8171], ["Ta", 0.6591, 0.3215, 0.8061], ["O", 0.7317, 0.9121, 0.8691], ["O", 0.5772, 0.6684, 0.6665], ["O", 0.5116, 0.5357, 0.8201], ["O", 0.9969, 0.6157, 0.6503], ["O", 0.4869, 0.317, 0.6713], ["O", 0.9393, 0.5992, 0.9202], ["O", 0.0365, 0.5238, 0.5422], ["Ta", 0.9947, 0.0825, 0.7145], ["O", 0.5947, 0.871, 0.6601], ["O", 0.6557, 0.913, 0.9463], ["O", 0.2633, 0.1319, 0.6346], ["O", 0.115, 0.7741, 0.9277], ["Ta", 0.2572, 0.019, 0.534], ["Ta", 0.4844, 0.6106, 0.7088], ["Ta", 0.9808, 0.8888, 0.843], ["O", 0.8594, 0.2197, 0.6152], ["O", 0.1089, 0.6288, 0.8695], ["O", 0.8957, 0.4205, 0.872], ["O", 0.7095, 0.6118, 0.8146], ["O", 0.2878, 0.9171, 0.6558], ["O", 0.7564, 0.2245, 0.8041], ["O", 0.3792, 0.6145, 0.8782], ["Ta", 0.177, 0.9828, 0.7574], ["O", 0.7123, 0.2696, 0.9284], ["O", 0.4329, 0.9464, 0.9697], ["O", 0.5601, 0.1127, 0.5212], ["O", 0.5371, 0.2957, 0.538], ["O", 0.7716, 0.0367, 0.7939], ["O", 0.1017, 0.1399, 0.8736], ["Ta", 0.0995, 0.6261, 0.9306], ["O", 0.2894, 0.215, 0.8864], ["O", 0.5317, 0.4443, 0.6112], ["O", 0.7415, 0.462, 0.6303], ["O", 0.3924, 0.5494, 0.6523], ["O", 0.5759, 0.9921, 0.8169], ["Ta", 0.1897, 0.3835, 0.6971], ["O", 0.651, 0.648, 0.5104], ["O", 0.3647, 0.1083, 0.5474], ["Ta", 0.046, 0.6264, 0.7092], ["O", 0.1191, 0.3435, 0.8625], ["O", 0.7635, 0.6306, 0.6645], ["O", 0.6516, 0.3689, 0.8609], ["O", 0.8739, 0.4227, 0.9749], ["O", 0.2163, 0.2617, 0.5481], ["O", 0.7656, 0.8229, 0.716], ["O", 0.7372, 0.0076, 0.5728], ["O", 0.3685, 0.1652, 0.9648], ["O", 0.3023, 0.3721, 0.9505], ["Ta", 0.5521, 0.7078, 0.554], ["O", 0.9948, 0.926, 0.5342], ["O", 0.5933, 0.3455, 0.757], ["O", 0.4588, 0.7542, 0.8278], ["O", 0.1954, 0.3595, 0.7559], ["O", 0.745, 0.5572, 0.888], ["O", 0.1486, 0.5218, 0.7014], ["O", 0.3476, 0.4697, 0.5861], ["O", 0.6584, 0.6156, 0.5867], ["O", 0.086, 0.9093, 0.6194], ["O", 0.8663, 0.8545, 0.9699], ["Ta", 0.4498, 0.756, 0.8839], ["Ta", 0.2157, 0.2432, 0.6018], ["Ta", 0.9566, 0.303, 0.6439], ["Ta", 0.476, 0.3682, 0.7237], ["O", 0.8038, 0.0389, 0.9382], ["O", 0.9694, 0.1739, 0.6757], ["O", 0.2875, 0.7307, 0.6324], ["O", 0.5232, 0.0314, 0.5959], ["O", 0.2799, 0.6697, 0.5493], ["O", 0.8962, 0.9786, 0.7045], ["Ta", 0.7886, 0.8623, 0.9237], ["O", 0.3392, 0.4053, 0.6948], ["O", 0.0956, 0.9178, 0.8733], ["O", 0.6452, 0.6265, 0.9806], ["O", 0.1789, 0.0434, 0.5804], ["O", 0.5528, 0.6639, 0.7526], ["O", 0.6595, 0.1051, 0.8749], ["O", 0.2289, 0.235, 0.7], ["O", 0.9732, 0.2846, 0.9276], ["Ta", 0.6432, 0.9479, 0.6131], ["O", 0.55, 0.2245, 0.8222], ["Ta", 0.7484, 0.1448, 0.5932], ["O", 0.4697, 0.7493, 0.5131], ["Ta", 0.3958, 0.4063, 0.6401], ["Ta", 0.5157, 0.1004, 0.8442], ["O", 0.0445, 0.7179, 0.5754], ["O", 0.1431, 0.728, 0.6873], ["O", 0.8693, 0.1703, 0.8716], ["O", 0.8661, 0.382, 0.6741], ["O", 0.5888, 0.685, 0.8712], ["Ta", 0.7834, 0.606, 0.553], ["O", 0.1956, 0.0005, 0.8112], ["O", 0.0568, 0.6475, 0.983], ["O", 0.1744, 0.5624, 0.6077], ["Ta", 0.5824, 0.6792, 0.8095], ["Ta", 0.0548, 0.6279, 0.8185], ["Ta", 0.4303, 0.4944, 0.8607], ["O", 0.4808, 0.0987, 0.9004], ["O", 0.7379, 0.733, 0.9225], ["O", 0.2385, 0.8688, 0.7326], ["Ta", 0.8713, 0.5253, 0.6566], ["O", 0.4035, 0.2795, 0.5933], ["O", 0.1711, 0.0757, 0.4974], ["O", 0.5076, 0.5217, 0.5339], ["O", 0.9043, 0.849, 0.8861], ["O", 0.3128, 0.4323, 0.8329], ["Ta", 0.0144, 0.2494, 0.8736], ["Ta", 0.0391, 0.5738, 0.5933], ["O", 0.1157, 0.122, 0.7499], ["O", 0.3163, 0.8032, 0.9004], ["Ta", 0.0758, 0.8551, 0.5686]]}, "definitions": "The barrier for holes is the channel's valence edge less the insulator's, and that for electrons is the insulator's conduction edge less the channel's. By our own rule, the glass's valence edge passes over one filled level for every 20 anions, which in oxides usually puts it 0.2 to 0.7 eV under the highest, and with nitrogen can put it further. Its conduction edge passes over up to as many empty levels that are spread over fewer than ten atoms.", "notes_on_the_results": {"caveats": ["The channel has next to no gap in this calculation, and any that the real one has would lower the barrier for electrons."]}, "run_times": ["r²SCAN and HSE06 on the channel's crystal in our DFT code (8 atoms): 59 s on 16 vCPUs (AMD EPYC).", "melt, quench and vibrations of the glass with PET-MAD, 6 runs (98 atoms): 900 to 1,981 s each on 4 vCPUs (AMD EPYC, Intel Xeon).", "r²SCAN relaxation of the glass in our DFT code, 6 runs (98 atoms): 135 to 507 s each on 16 vCPUs (AMD EPYC, Intel Xeon).", "levels of the glass in our DFT code, once with HSE06 and twice with dielectric-dependent PBE0, 6 runs (98 atoms): 205 to 414 s each on 16 vCPUs (AMD EPYC).", "melt and quench of the insulator on the channel with PET-MAD, 10 runs (268 atoms): 643 to 1,866 s each on 16 vCPUs (AMD EPYC, Intel Xeon).", "r²SCAN relaxation of the stack in our DFT code, 10 runs (268 atoms): 347 to 1,043 s each on 16 vCPUs (AMD EPYC, Intel Xeon)."]}